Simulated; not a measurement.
{"formula": "La8Fe2Co", "space_group": "P-1", "property": "relaxed structure and formation energy", "method": {"name": "r²SCAN", "program": "dft", "known_error": "On magnetic metals in our tests, it missed measured formation enthalpies by 0.08 eV per atom and volumes by 2% on average. Its competing phases and elements may have used any of our builds. Put on one zero, their energies agreed within 0.13 meV per atom in nine of ten, but about one magnetic run in fifty ended in another state."}, "notes": ["DFT took every step of the relaxation. No distortion of lower symmetry was looked for, except any that an order of spins or orbitals brings, so the crystal may be unstable against one.", "The hull is built from a list of measured and predicted phases of these elements, in the same method. Most of those were relaxed by a learned potential and then loosely by DFT, which in a few left the potential's cell as it was.", "In our tests the cohesive energies of 22 transition metals missed by 0.4 eV per atom on average, and a compound carries its elements' errors in proportion.", "The states at the Fermi level are averaged over about 0.1 eV.", "A label such as La1 counts that element's sites, in the structure's order.", "Our list of phases has no other structure of this formula, so none was compared.", "r²SCAN puts the magnetic metals Cr, Fe and Co too low in energy beside many of their compounds, so one that has been made can seem unstable, most of all where that element is among its competing phases. In our tests, the formation energies of CoSb, Co₂P, Zr₂Co, HfCo₂, FeGe, FeSi and Cr₃Si lay about 0.1 to 0.2 eV per atom above measured ones, but those of Pt's alloys with Cr or Fe (CrPt₃, FePt, FePt₃ and Fe₃Pt) lay about as far below."], "caution": "Some of these results are doubtful; see the notes after them.", "values": {"formation_energy_eV_per_atom": 0.144, "energy_above_hull_meV_per_atom": 189, "cohesive_energy_eV_per_atom": 3.99, "band_gap_eV": 0.0, "states_at_fermi_level_per_eV_per_atom": 0.82, "unenhanced_sommerfeld_coefficient_mJ_per_K2_per_mol_of_atoms": 1.93, "density_g_per_cm3": 6.28, "volume_Å3_per_atom": 30.81, "magnetic_order": "antiferromagnetic", "kind_of_order_is_decided_in_this_method": false, "net_moment_μB_per_formula_unit": 0.0, "dimensions_of_bonding": 3, "is_polar": false, "nearest_neighbours_Å": {"La–Fe": 2.31, "La–Co": 2.45}, "neighbours": {"La1": "1 Fe at 2.49 Å, 1 Co at 2.91 Å (Fe–La–Co 106°) and 5 La at 3.37 to 3.93 Å [1 more Fe at 3.60 Å]", "La2": "2 Fe at 2.66 and 2.91 Å (97° apart) and 8 La at 3.58 to 4.00 Å", "La3": "3 Fe (1 at 2.31, 1 at 3.28 and 1 at 3.53 Å) and 6 La at 3.37 to 4.00 Å", "La4": "2 Co at 2.45 and 2.99 Å (99° apart), 1 Fe at 3.50 Å and 7 La at 3.55 to 3.93 Å", "Fe": "5 La (4 at 2.31 to 2.91 and 1 at 3.28 Å)", "Co": "6 La (2 at 2.45, 2 at 2.91 and 2 at 2.99 Å, the nearest two 180° apart) [octahedron, uneven bonds, angles 81 to 99°]"}, "lowest_mixture_of_other_formulas": [{"formula": "La", "share_of_atoms": 0.727}, {"formula": "Fe5Co3", "space_group": "Im-3m", "share_of_atoms": 0.145, "formation_energy_eV_per_atom": -0.182, "structure_is_from": "the Materials Project"}, {"formula": "Fe5Co2", "space_group": "R-3m", "share_of_atoms": 0.127, "formation_energy_eV_per_atom": -0.146, "structure_is_from": "Alexandria"}], "energy_above_that_mixture_meV_per_atom": 189}, "structure": {"cell": {"a": 4.159, "b": 7.811, "c": 10.542, "alpha": 85.78, "beta": 88.06, "gamma": 83.11}, "sites": [["La", "2i", 0.0051, 0.0608, 0.724], ["La", "2i", 0.0526, 0.5157, 0.7811], ["La", "2i", 0.374, 0.2959, 0.4941], ["La", "2i", 0.4661, 0.7758, -0.0013], ["Fe", "2i", 0.3567, 0.6654, 0.3239], ["Co", "1a", 0, 0, 0]], "relaxed_in": "r²SCAN", "before_relaxation": {"source": "a calculated one from the Alexandria database", "space_group": "P-1", "cell": {"a": 4.078, "b": 7.74, "c": 10.728, "alpha": 86.85, "beta": 87.25, "gamma": 84.45}, "sites": [["La", "2i", 0.026, 0.0524, 0.7314], ["La", "2i", 0.0632, 0.5323, 0.7724], ["La", "2i", 0.3623, 0.2899, 0.4952], ["La", "2i", 0.4787, 0.766, 0.0098], ["Fe", "2i", 0.3812, 0.6638, 0.3134], ["Co", "1a", 0, 0, 0]]}}, "notes_on_the_results": {"notes": ["Started from a learned potential's guess instead, DFT relaxes the crystal into another form, which isn't clearly lower.", "The formation energy is relative to double hcp La, ferromagnetic bcc Fe and ferromagnetic fcc Co (lower in r²SCAN than its usual form).", "The magnetic order is undecided, since the lowest states are too close to rank with confidence. DFT often gives a metal weak moments that the real one lacks, so this one's may not be real."]}, "run_times": {"relaxation_and_ground_state": ["The learned potential PET-OMat, first guess at the structure, which DFT may not use (11 atoms): 9 s on 4 vCPUs (AMD EPYC).", "r²SCAN single point, 2 runs (11 atoms, 30 k-points, spin-polarised): 46 to 55 s each on 4 vCPUs (AMD EPYC).", "r²SCAN single point, 67 runs: from 8 s (11 atoms, 144 k-points, light settings) to 18 min (22 atoms, 144 k-points, spin-polarised) on 16 vCPUs (AMD EPYC), summing to 2.3 h.", "r²SCAN relaxation, 10 runs (11 atoms, spin-polarised): from 67 s (48 k-points, 8 steps) to 8.3 min (108 k-points, 13 steps) on 16 vCPUs (AMD EPYC), summing to 49 min.", "r²SCAN single point with band energies (22 atoms, 144 k-points, bands at 190 k-points, spin-polarised): 6.8 min on 16 vCPUs (AMD EPYC).", "Together these used 52 vCPU-hours."]}}